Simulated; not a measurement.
{"title": "The residual resistivity of RuAl (CsCl type) with Re on sites of Al, 11.8 for each 100 of all its sites, which is 24% of its Al sites", "composition, at.%": {"Ru": 50.0, "Al": 38.2, "Re": 11.8}, "the perfect crystal": "RuAl (CsCl type), Pm-3m (221)", "series": ["The residual resistivity of RuAl (CsCl type) with Re on sites of Al", "The residual resistivity of RuAl (CsCl type) with defects, about 12 for each 100 of all the crystal's sites", "The residual resistivity of aluminides with Re on sites of Al, about 12 for each 100 of all the crystal's sites"], "method": "The Kubo–Greenwood formula, summed by our own script on the levels and velocities of plane-wave PAW DFT in VASP 6.6.1, in r²SCAN, PBEsol and LDA, all on structures that PBEsol relaxed at 400 eV on 2×2×2 k-points. Each method has one self-consistent run on each cell, on 8 other inequivalent k-points, at 400 eV, with a Gaussian smearing of 0.1 eV and the PBE PAW datasets Al, Ru and Re. The runs have no spin, and no moments were tried. A periodic cell conducts perfectly by itself, so each one's conductivity, as a mean over directions, was summed with an added scattering rate η of 0.1 to 0.5 eV (a Lorentzian's half width), and fitted to 1/(ρ + aη) + cη. The result is the cells' mean ρ, and the extrapolation is our own. The atoms are at rest, so it leaves out phonons, as well as grain boundaries, surfaces, spin–orbit coupling and localisation beyond the cell.", "structures found by": "Three supercells of different shapes each had 106 Ru and 106 Al sites. In each, 25 random Al atoms were replaced by Re. Each cell was shaken and relaxed on the learned potential PET-MAD, and PBEsol then relaxed its atoms and its cell. The disorder is frozen in, and wasn't annealed. We didn't calculate whether the crystal would hold so much, or would hold it in this form, so a real film may instead have other defects, clusters or a second phase.", "our tests": "We compared about 680 of our results with about 3 defects for each 100 sites, in PBEsol, with the dilute limit by another method and program, which they needn't match exactly. In hosts with ample carriers, about 530 defects with no spin gave a median of 0.99 times that limit, with four fifths between 0.78 and 1.22 times, and all between 0.3 and 2.5. Another 70 weak scatterers, whose limit is under 5 µΩ·cm, gave 0.8 to 2.3 times, and 34 that were run with spin 0.2 to 1.9. In semimetals and other hosts with few carriers, 46 gave 0.1 to 3.3 times. That leaves out the cases that we call unresolved and ten whose guests lay in another place, and no larger amount was compared. The functionals share these errors, so their spread is no bound on them.", "lab check": "This method narrowly passed its lab check on crystals. r²SCAN (or PBEsol, for three with moments) was off by a factor of 1.32 on average, where our limit for passing is 1.35, against the measured residual resistivities of 21 crystals with 2 to 26% of vacancies or solutes. It gave 0.6 to 1.3 times the measured value, but 3.5 times for one nitride whose perfect crystal is unstable. It put in the right order all ten pairs that differ only in amount, and whose measured values differ by over 20%. None had interstitials or exchanged atoms, and none was of NiAl, TiN, Ru, Mo, Rh or Ir.", "results": {"r²SCAN": {"the residual resistivity, in µΩ·cm": 203, "the same from each cell alone, µΩ·cm": [186, 194, 228], "the same from η of 0.2 to 0.6 eV, µΩ·cm": 208, "the same for the perfect crystal, which should give zero, µΩ·cm": 0.2, "states at the Fermi level, per eV and atom": 0.35, "the perfect crystal's states there": 0.78}, "PBEsol": {"the residual resistivity, in µΩ·cm": 178, "the same from each cell alone, µΩ·cm": [168, 172, 195], "the same from η of 0.2 to 0.6 eV, µΩ·cm": 182, "the same for the perfect crystal, which should give zero, µΩ·cm": 0.2, "states at the Fermi level, per eV and atom": 0.41, "the perfect crystal's states there": 0.81}, "LDA": {"the residual resistivity, in µΩ·cm": 177, "the same from each cell alone, µΩ·cm": [168, 170, 192], "the same from η of 0.2 to 0.6 eV, µΩ·cm": 180, "the same for the perfect crystal, which should give zero, µΩ·cm": 0.2, "states at the Fermi level, per eV and atom": 0.41, "the perfect crystal's states there": 0.81}}, "the methods' range, as % of their mean": 14, "the resistivity over the number of defects for each 100 of all the sites, µΩ·cm": {"r²SCAN": 17, "PBEsol": 15, "LDA": 15}, "the relaxed cells, in PBEsol": {"density, g/cm³": 10.2, "the perfect crystal's density, g/cm³": 8.06, "swelling over the perfect crystal with as many sites, % by volume (unsure by 0.5 points or more)": 1.7, "the largest principal strain of any cell against the perfect crystal, at equal volumes, % (unsure by up to 2 points)": 0.3, "rms move of the atoms from their sites, Å": 0.07, "shortest and typical distance from an atom of the first element to the nearest of the second, Å": {"Re–Re": [2.66, 2.82], "Re–Al": [2.86, 2.97], "Re–Ru": [2.46, 2.55], "Al–Al": [2.87, 2.93], "Al–Ru": [2.49, 2.56], "Ru–Ru": [2.82, 2.94]}}, "the first cell": {"vectors, Å": [[0.002, -11.965, 5.988], [3.002, -5.987, -11.983], [14.984, 2.988, 2.992]], "atoms, Å": [["Al", 4.54, -10.51, -7.55], ["Al", 4.51, -16.41, -4.47], ["Al", 4.53, -13.5, -4.51], ["Al", 4.51, -10.44, -1.44], ["Al", 4.5, -10.47, 1.47], ["Al", 4.46, -10.44, 4.47], ["Al", 4.53, -7.51, -4.47], ["Al", 4.51, -7.57, -1.42], ["Al", 4.45, -7.51, 1.46], ["Al", 4.46, -7.49, 4.47], ["Al", 4.51, -4.46, -7.57], ["Al", 4.51, -4.53, 1.49], ["Al", 7.48, -10.5, -7.51], ["Al", 4.52, -13.46, 1.5], ["Al", 4.5, -1.48, 1.49], ["Al", 7.51, -16.43, -4.52], ["Al", 7.46, -13.47, -4.5], ["Al", 7.53, -13.48, -1.5], ["Al", 7.55, -10.45, -4.51], ["Al", 7.5, -10.43, -1.48], ["Al", 7.51, -10.46, 1.48], ["Al", 7.55, -7.48, -7.55], ["Al", 7.53, -7.5, -1.42], ["Al", 7.49, -7.49, 1.51], ["Al", 7.48, -7.47, 4.47], ["Al", 7.47, -4.5, -7.53], ["Al", 7.5, -4.52, -1.43], ["Al", 7.5, -4.52, 1.47], ["Al", 7.52, -1.5, -1.47], ["Al", 10.5, -7.49, -7.51], ["Al", 10.5, -16.43, -4.49], ["Al", 10.51, -13.45, -1.52], ["Al", 10.49, -10.45, -4.5], ["Al", 10.52, -10.46, 1.53], ["Al", 10.55, -10.44, 4.47], ["Al", 10.51, -7.49, -4.51], ["Al", 10.52, -7.46, -1.46], ["Al", 10.53, -7.47, 1.5], ["Al", 10.49, -7.48, 4.45], ["Al", 13.5, -13.5, -4.51], ["Al", 10.53, -4.5, -7.56], ["Al", 10.53, -4.53, -4.48], ["Al", 10.55, -4.53, -1.43], ["Al", 10.47, -4.53, 1.46], ["Al", 10.46, -4.57, 4.49], ["Al", 10.52, -1.49, -1.47], ["Al", 10.51, -1.48, 1.47], ["Al", 13.41, -7.45, -7.49], ["Al", 10.47, 1.54, 1.46], ["Al", 13.45, -13.49, -1.43], ["Al", 13.48, -10.48, -1.44], ["Al", 13.48, -10.45, 1.5], ["Al", 13.49, -10.44, 4.48], ["Al", 13.42, -7.41, -4.57], ["Al", 13.43, -7.4, -1.43], ["Al", 13.5, -7.47, 1.55], ["Al", 13.52, -7.49, 4.46], ["Al", 13.51, -7.47, 7.48], ["Al", 13.46, -4.47, -7.45], ["Al", 13.42, -4.54, -4.54], ["Al", 13.43, -4.53, -1.44], ["Al", 13.47, -4.52, 1.52], ["Al", 13.5, -4.54, 4.5], ["Al", 13.44, -1.49, -4.51], ["Al", 13.46, -1.49, -1.47], ["Al", 16.48, -4.46, -7.47], ["Al", 16.49, -13.49, -1.47], ["Al", 16.43, -10.46, 1.48], ["Al", 1.48, -13.45, 1.46], ["Al", 16.49, -7.42, -1.48], ["Al", 1.48, -10.47, -1.48], ["Al", 1.48, -10.44, 1.46], ["Al", 1.51, -10.45, 4.46], ["Al", 16.45, -4.54, -4.55], ["Al", 1.48, -7.56, -1.48], ["Al", 1.52, -7.56, 1.53], ["Al", 4.53, -13.5, -7.51], ["Al", 1.48, -4.49, -1.51], ["Al", 1.53, -4.52, 1.51], ["Al", 1.48, -1.44, -1.52], ["Al", 4.51, -7.43, -10.5], ["Ru", 14.96, -3.01, 5.96], ["Ru", 3.01, -5.97, -11.96], ["Ru", 2.99, -14.95, -5.98], ["Ru", 2.96, -14.93, -2.98], ["Ru", 3.05, -11.91, -5.97], ["Ru", 3.02, -11.98, -3.05], ["Ru", 3.03, -12.01, -0.03], ["Ru", 3.01, -12.0, 2.97], ["Ru", 3.0, -9.01, -9.01], ["Ru", 3.02, -8.97, -6.03], ["Ru", 3.02, -8.97, -3.05], ["Ru", 3.0, -9.01, -0.03], ["Ru", 3.01, -9.02, 2.98], ["Ru", 3.0, -5.98, -8.95], ["Ru", 3.13, -6.08, -6.07], ["Ru", 3.01, -6.07, -2.94], ["Ru", 2.97, -5.97, -0.05], ["Ru", 3.0, -5.99, 2.97], ["Ru", 3.06, -2.99, -6.01], ["Ru", 2.97, -2.98, -3.02], ["Ru", 2.98, -2.99, -0.03], ["Ru", 3.01, 0.0, 0.0], ["Ru", 6.0, -14.96, -5.98], ["Ru", 6.0, -14.93, -2.96], ["Ru", 6.0, -11.92, -5.96], ["Ru", 6.01, -11.94, -2.97], ["Ru", 6.06, -12.04, 0.02], ["Ru", 6.04, -12.02, 3.0], ["Ru", 6.03, -8.97, -9.03], ["Ru", 6.0, -8.93, -6.01], ["Ru", 6.04, -8.94, -3.02], ["Ru", 6.03, -9.0, 0.01], ["Ru", 5.99, -9.0, 3.0], ["Ru", 6.01, -8.97, 5.99], ["Ru", 6.0, -5.97, -9.0], ["Ru", 5.95, -5.98, -6.03], ["Ru", 5.98, -6.01, -2.95], ["Ru", 5.96, -5.98, -0.02], ["Ru", 5.98, -6.0, 2.99], ["Ru", 5.96, -3.03, -5.98], ["Ru", 6.0, -2.99, -2.97], ["Ru", 5.97, -2.97, -0.02], ["Ru", 6.01, -3.0, 2.95], ["Ru", 6.01, 0.0, -0.03], ["Ru", 8.99, -14.94, -3.0], ["Ru", 9.01, -11.98, -5.99], ["Ru", 9.01, -11.95, -2.98], ["Ru", 9.01, -11.98, -0.01], ["Ru", 8.98, -11.97, 3.01], ["Ru", 8.97, -8.96, -6.02], ["Ru", 9.0, -8.94, -3.0], ["Ru", 9.03, -9.01, 0.01], ["Ru", 8.99, -8.99, 3.0], ["Ru", 8.98, -8.95, 5.97], ["Ru", 9.0, -5.99, -9.03], ["Ru", 8.99, -5.96, -6.04], ["Ru", 9.0, -5.97, -2.97], ["Ru", 8.99, -6.01, 0.01], ["Ru", 8.97, -5.99, 3.02], ["Ru", 9.01, -3.07, -6.06], ["Ru", 9.02, -3.07, -2.92], ["Ru", 8.99, -2.96, 0.01], ["Ru", 8.99, -3.0, 2.98], ["Ru", 8.99, 0.05, -0.03], ["Ru", 12.0, -14.93, -3.02], ["Ru", 11.99, -11.98, -5.95], ["Ru", 12.02, -11.95, -3.02], ["Ru", 11.95, -11.97, 0.0], ["Ru", 11.97, -11.99, 2.98], ["Ru", 12.0, -9.04, -6.0], ["Ru", 12.02, -9.01, -3.01], ["Ru", 12.01, -8.98, 0.0], ["Ru", 11.99, -8.97, 2.99], ["Ru", 12.0, -8.96, 6.0], ["Ru", 12.02, -5.98, -9.04], ["Ru", 11.94, -5.99, -6.04], ["Ru", 11.97, -6.01, -3.0], ["Ru", 12.0, -6.0, 0.04], ["Ru", 11.97, -5.96, 3.03], ["Ru", 11.98, -6.01, 6.01], ["Ru", 11.93, -2.98, -5.99], ["Ru", 11.97, -3.0, -2.99], ["Ru", 12.01, -2.96, 0.05], ["Ru", 11.91, -3.0, 3.02], ["Ru", 12.0, 0.03, 0.03], ["Ru", 11.93, 0.07, 3.02], ["Ru", 15.0, -14.97, -2.99], ["Ru", 14.94, -12.05, -2.95], ["Ru", 15.01, -11.98, 0.0], ["Ru", 14.97, -12.0, 3.01], ["Ru", 14.94, -8.96, -6.09], ["Ru", 14.86, -8.84, -2.93], ["Ru", 15.01, -8.96, -0.06], ["Ru", 15.01, -9.0, 2.98], ["Ru", 14.99, -8.99, 6.0], ["Ru", 15.0, -6.03, -6.04], ["Ru", 15.02, -5.99, -3.02], ["Ru", 15.02, -5.95, -0.02], ["Ru", 14.98, -5.97, 2.99], ["Ru", 14.94, -5.97, 6.04], ["Ru", 14.98, -3.0, -5.94], ["Ru", 14.88, -3.06, -3.02], ["Ru", 14.98, -2.97, 0.03], ["Ru", 15.03, -3.02, 3.0], ["Ru", 15.01, -0.05, -0.01], ["Ru", 15.04, 0.06, 3.03], ["Re", 4.51, -13.38, -1.53], ["Re", 4.58, -10.44, -4.45], ["Re", 4.57, -7.56, -7.65], ["Re", 4.41, -4.53, -4.44], ["Re", 4.46, -4.5, -1.45], ["Re", 4.43, -1.4, -1.48], ["Re", 7.49, -10.38, 4.45], ["Re", 7.54, -7.36, -4.5], ["Re", 10.47, -13.48, -4.47], ["Re", 7.52, -4.51, -4.48], ["Re", 7.48, -4.53, 4.44], ["Re", 7.62, -13.57, 1.5], ["Re", 7.56, -1.47, 1.52], ["Re", 10.53, -10.4, -1.48], ["Re", 10.45, -1.54, -4.47], ["Re", 13.65, -10.46, -4.47], ["Re", 16.38, -10.4, -4.4], ["Re", 13.47, -1.48, 1.63], ["Re", 13.48, -1.51, 4.3], ["Re", 13.49, 1.55, 1.48], ["Re", 16.42, -10.44, -1.66], ["Re", 16.44, -7.62, -4.53], ["Re", 16.46, -4.41, -1.54], ["Re", 16.45, -1.55, -4.36], ["Re", 1.55, -4.63, -4.61]]}, "run_times": ["relaxations with the learned potential PET-MAD, and not DFT, 4 runs (212 atoms): 30 to 43 s each on 4 vCPUs (AMD EPYC, Intel Xeon).", "PBEsol relaxation, in VASP, 6 runs (212 atoms): 563 to 5,595 s each on 32 vCPUs (AMD EPYC, Intel Xeon).", "r²SCAN single point with optical matrix elements, in VASP, 6 runs (212 atoms): 1,900 to 9,169 s each on 32 vCPUs (AMD EPYC, Intel Xeon).", "PBEsol single point with optical matrix elements, in VASP, 6 runs (212 atoms): 965 to 6,107 s each on 32 vCPUs (AMD EPYC, Intel Xeon).", "LDA single point with optical matrix elements, in VASP, 6 runs (212 atoms): 1,950 to 5,661 s each on 32 vCPUs (AMD EPYC, Intel Xeon)."]}